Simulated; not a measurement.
{"formula": "CaPtH2F8", "space_group": "C2/m", "property": "spin–orbit splittings at the band edges", "method": {"name": "r²SCAN with spin–orbit coupling", "program": "dft", "known_error": "In our tests on 11 semiconductors with no atom heavier than tellurium, r²SCAN's split-off energies were typically 5% under the measured ones (in Carrier and Wei, arXiv:cond-mat/0403409), while its gaps are usually too narrow, and its spin splittings have had only one test against measurement (Sakano et al., arXiv:1205.3005)."}, "notes": ["The bands, and so the gap, were made self-consistent with spin–orbit coupling, with no atom moved.", "The crystal has an inversion, which with time reversal keeps every level twofold, so no band's spins are split.", "Coordinates of k are in the reciprocal axes of the conventional cell.", "The remaining notes are on the crystal's structure and ground state.", "In our tests on compounds of Rh, Ir, Pd, Pt or Au with oxygen or a halogen, the gap in r²SCAN+rVV10 was typically 30 to 50% narrower than HSE06's, which may itself be too wide.", "With spin–orbit coupling a gap in r²SCAN+rVV10 is usually too narrow, so it needn't be nearer the real one than the gap without."], "caution": "Some of these results are doubtful; see the notes after them.", "values": {"r²SCAN_gap_without_the_coupling_eV": 3.11, "r²SCAN_gap_with_the_coupling_eV": 3.0, "valence_top_at": "near k = (0.97, 0.1, −0.5)", "conduction_bottom_at": "zone-boundary point k = (0.5, 0.5, −0.5)", "valence_spin_splitting_meV": 0, "valence_spin_splitting_coefficient_α_eV_Å": 0, "conduction_spin_splitting_meV": 0, "conduction_spin_splitting_coefficient_α_eV_Å": 0}, "structure": {"cell": {"a": 8.139, "b": 5.52, "c": 6.693, "beta": 94.42}, "sites": [["Ca", "2a", 0, 0, 0], ["Pt", "2c", 0, 0, 0.5], ["H", "4i", 0.2765, 0, 0.7686], ["F", "4i", 0.2377, 0, 0.5576], ["F", "4i", 0.2754, 0, 0.9174], ["F", "8j", 0.0103, 0.2312, 0.2817]], "relaxed_in": "r²SCAN+rVV10", "starting_structure": "a calculated one from the Alexandria database"}, "ground_state": {"method": "r²SCAN+rVV10", "program": "dft", "energy_above_hull_meV_per_atom": 56, "magnetic_order": "none"}, "notes_on_the_results": {"notes": ["Without the coupling, the valence edge at the zone-boundary point k = (1, 0, −0.5) has three levels within 466 meV. With it, the second pair of levels there lies 655 meV lower than the first, and the third 900 meV lower. The closest fit to one threefold level has a split-off energy of 674 meV, with the reverse of the coupling's sign in p orbitals. That doesn't count as a value, since levels so far apart may be unrelated, and fit by chance.", "Without the coupling, the conduction edge isn't a threefold level that lies clear of the other bands, so it gets no split-off energy."]}, "run_times": {"this_property": ["r²SCAN single point, 2 runs (12 atoms): 12 s (60 k-points) and 29 s (288 k-points) on 4 vCPUs (Intel Xeon).", "r²SCAN single point with band energies (12 atoms, 60 k-points, bands at 127 k-points): 10 s on 16 vCPUs (Intel Xeon).", "r²SCAN single point with band energies (12 atoms, 60 k-points, bands at 52 k-points): 17 s on 4 vCPUs (Intel Xeon).", "r²SCAN+SOC single point with band energies (12 atoms, 60 k-points, with a search for the band edges over many further k-points): 18 s on 16 vCPUs (Intel Xeon).", "Together these used 11 vCPU-minutes."]}}